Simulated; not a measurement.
{"formula": "Li2Pt(IO3)6", "space_group": "P3", "property": "point defect", "of": {"defect": "C on O's site", "site": ["O", "3d", 0.5294, 0.3875, 0.3231]}, "method": {"name": "DD-RSH-CAM supercell at one k-point, with the atoms held where r²SCAN left them after a search in PBEsol, and corrected for its size", "program": "VASP 6.6.1, with our DFT code for the band gap and the permittivities, and pydefect 0.10.1 for the correction", "known_error": "Four deep acceptors' levels were 0.4 to 1.2 eV deeper than measured."}, "notes": ["Only the nearest neighbours are listed, so longer bonds may be left out.", "The remaining notes are on the crystal's structure and ground state.", "In our tests on compounds of Rh, Ir, Pd, Pt or Au with oxygen or a halogen, the gap in r²SCAN was typically 30 to 50% narrower than HSE06's, which may itself be too wide."], "caution": "Some of these results are doubtful; see the notes after them.", "values": {"host_band_gap_eV": 4.91, "stable_charges": [2, 0, -1, -2], "transition_levels": [{"charges": "+2/0", "above_valence_band_eV": 2.45, "below_conduction_band_eV": 2.46}, {"charges": "0/-1", "above_valence_band_eV": 3.66, "below_conduction_band_eV": 1.24}, {"charges": "-1/-2", "above_valence_band_eV": 3.98, "below_conduction_band_eV": 0.93}]}, "structure": {"cell": {"a": 9.285, "c": 5.289}, "sites": [["Li", "1a", 0, 0, 0], ["Li", "1b", "1/3", "2/3", 0.4549], ["Pt", "1c", "2/3", "1/3", 0.553], ["I", "3d", 0.0072, 0.3612, 0.9132], ["I", "3d", 0.3048, 0.3024, 0.4236], ["O", "3d", 0.057, 0.2149, 0.7768], ["O", "3d", 0.1135, 0.5337, 0.6994], ["O", "3d", 0.1717, 0.7229, 0.2343], ["O", "3d", 0.2189, 0.1233, 0.2195], ["O", "3d", 0.463, 0.2088, 0.7655], ["O", "3d", 0.5294, 0.3875, 0.3231]], "relaxed_in": "r²SCAN", "starting_structure": "a guess, made by putting other elements into another crystal's structure, and relaxing or resizing it with learned potentials"}, "ground_state": {"method": "r²SCAN", "program": "our DFT code", "energy_above_hull_meV_per_atom": 0, "magnetic_order": "none"}, "notes_on_the_results": {"notes": ["Charges from +2 to −2 were calculated, in a supercell of 81 atoms whose images lie 10.7 Å apart. There, at one mean-value k-point, away from Γ, VASP relaxed 19 defect structures with PBEsol, and then, with r²SCAN, the best at each charge that the defect held. A relaxation stops, often at its first step in the second functional, once it is predicted to gain under 4 meV more in the first or 8 meV in the second, and that gain is counted. One that runs out of steps may have up to 50 meV left. The size correction (after Kumagai and Oba) uses a static permittivity of 7.0 to 9.1 by axis. Of three sites it is on the one that is lowest at a charge of −2, by 0.46 and 0.71 eV in PBEsol. Its other charges were started only there, and on another site its levels may differ. Of the six sites that O has, only three were calculated.", "VASP then ran DD-RSH-CAM on five of the defect's structures and on the perfect cell, with the atoms held. Those are the states that were stable in r²SCAN or might become so, and the hybrid hasn't tested any other charge. The valence-band top is the perfect cell's highest level, moved by r²SCAN's step from its k-point to the true top, and the gap of 4.9 eV is DD-RSH-CAM's by our DFT code. These values leave out spin–orbit coupling, which narrows the ground state's gap by 0.04 eV. DD-RSH-CAM's share of exact exchange falls from 100% at short range to 24% at long range, which is the inverse of the crystal's electronic permittivity, and is half way between at 0.4 Å. Where a band edge is made of d levels whose shell isn't full, DD-RSH-CAM's gap can be far too wide: by 1 to 3 eV in the monoxides from MnO to NiO (Liu et al., 2020, J. Phys.: Condens. Matter 32, 015502). In our tests it is 0.7 eV too wide in TiO₂, whose shell is empty, and in LiCoO₂, whose cobalt has no moment, it is 6.5 eV where HSE06 gives 4.2.", "As the Fermi level rises through the gap, the defect's charge goes from +2 to 0, then −1, then −2. (+2/0) lies 2.45 eV above the valence-band top and 2.46 eV below the conduction-band bottom. It takes more than one electron at once (negative U), and there the charge +1 lies 0.33 eV higher. (0/−1) lies 3.66 eV above the valence-band top and 1.24 eV below the conduction-band bottom. (−1/−2) lies 3.98 eV above the valence-band top and 0.93 eV below the conduction-band bottom.", "Counting from the valence-band top, the study from r²SCAN's energies, in HSE06's gap of 3.5 eV, has (+2/0) at 1.60 eV; (0/−1) at 2.92 eV; (−1/−2) at 3.21 eV. That puts (+2/0) 1.94 eV, (0/−1) 0.61 eV and (−1/−2) 0.33 eV below HSE06's conduction-band bottom.", "At a charge of −2, it has 1 O at 1.21 Å and 1 Pt at 2.08 Å, where O had 1 I at 1.90 Å and 1 Pt at 2.00 Å (of which 1 I is now 2.74 Å away), and lies 0.6 Å off the site, and one O atom has moved 1.6 Å towards the defect's site. At a charge of −1, with one unpaired electron and 73% of the atoms' spin on one Pt, one C and one I, it has 1 O at 1.20 Å and 1 Pt at 1.99 Å, where O had 1 I at 1.90 Å and 1 Pt at 2.00 Å (of which 1 I is now 2.45 Å away), and lies 0.6 Å off the site, and one O atom has moved 1.6 Å towards the defect's site. At a charge of 0, it has 1 O at 1.18 Å and 1 Pt at 1.93 Å, where O had 1 I at 1.90 Å and 1 Pt at 2.00 Å (of which 1 I is now 2.36 Å away), and lies 0.8 Å off the site, and one O atom has moved 1.8 Å towards the defect's site. At a charge of +2, it has 1 O at 1.18 Å and 1 Pt at 1.95 Å, where O had 1 I at 1.90 Å and 1 Pt at 2.00 Å (of which 1 I is now 2.41 Å away), and lies 1.0 Å off the site, and one O atom has moved 1.3 Å towards the defect's site.", "At a charge of −2, DD-RSH-CAM leaves a force of 3.0 eV/Å, net of any in the perfect cell, on an atom, so that state might gain up to some tenths of an eV by relaxing.", "At a charge of 0 at least one starting structure didn't settle, or rearranged the whole cell, and is left out. Not every starting structure settled in the search for a distortion that traps a hole at a charge of −2, so a lower state at a charge of −1 may have been missed.", "In the study in r²SCAN, the last electron at a charge of −1 and −2 is bound hardly more deeply, if at all, than one that traps itself in the perfect crystal, which gains 0.83 eV with its self-interaction avoided. So it may belong or pass to the host, and those charges may not be stable."]}, "run_times": {"this_property": ["Our DFT code, r²SCAN DFPT permittivity and Born charges with their ground state (27 atoms, 36 k-points, further k-points of its own for the field's response): 33 s on 16 vCPUs (Intel Xeon).", "Our DFT code, RPA@r²SCAN dielectric matrix at one q-point with its ground state (27 atoms, 2 k-points, 1,647 empty bands, 150 eV screening cutoff): 99 s on 16 vCPUs (Intel Xeon).", "Our DFT code, DD-RSH-CAM single point (27 atoms, 36 k-points): 6.6 min on 16 vCPUs (Intel Xeon).", "Our DFT code, DD-RSH-CAM's screened stand-in single point with band energies, 2 runs (27 atoms, 36 k-points): 7.3 min (bands at 1 k-point) and 8.0 min (bands at 4 k-points) on 16 vCPUs (Intel Xeon).", "Our DFT code, r²SCAN single point (27 atoms, 36 k-points): 47 s on 4 vCPUs (Intel Xeon).", "Our DFT code, HSE06 single point with band energies (27 atoms, 36 k-points, bands at 4 k-points): 3.2 min on 16 vCPUs (AMD EPYC).", "Our DFT code, r²SCAN single point with band energies (27 atoms, 48 k-points, bands at 4 k-points): 47 s on 4 vCPUs (Intel Xeon).", "Our DFT code, r²SCAN DFPT Γ-point phonons, permittivity and Born charges with their ground state (27 atoms, 36 k-points, further k-points of its own for the field's response): 3.4 min on 16 vCPUs (Intel Xeon).", "pydefect, finite-size charge corrections, 33 runs: 2 to 4 s each on 4 vCPUs, summing to 81 s.", "Its runs, timed or not, include those on the perfect crystal, and the semilocal search for the defect's structures."]}}